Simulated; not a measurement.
{"formula": "MgCrBO4", "space_group": "Pnma", "property": "refractive index and optical absorption", "method": {"name": "r²SCAN+U by independent particles, moved to HSE06's gap, without excitons, local fields, phonons or spin–orbit coupling", "program": "dft", "known_error": "We have no test on magnets, and in our tests on 54 other crystals with direct gaps over 1.2 eV, it missed the refractive index measured below the gap by 3% on average."}, "notes": ["In a magnet one shift for all transitions is crude, and those within an ion's own shell, which colour many such crystals, are missing.", "The onsets share the error of HSE06's gap. In our tests on 44 magnetic insulators of 3d metals, HSE06 missed the measured gap, mostly an edge of absorption, by 0.7 eV on average, and was usually too wide.", "Coordinates of k are in the reciprocal axes of the conventional cell.", "The remaining notes are on the crystal's structure and ground state.", "In our tests on oxides, the gap in r²SCAN with a U missed measured ones by 0.5 eV on average, and was about as often too wide as too narrow.", "r²SCAN+U can choose the wrong magnetic order, or give one to a crystal that really has none."], "structure": {"cell": {"a": 9.939, "b": 5.792, "c": 4.424}, "sites": [["Mg", "4c", 0.2244, 0.25, 0.4886], ["Cr", "4a", 0, 0, 0], ["B", "4c", 0.4088, 0.25, 0.9162], ["O", "4c", 0.0509, 0.25, 0.7268], ["O", "4c", 0.4124, 0.25, 0.245], ["O", "8d", 0.1544, 0.5437, 0.2786]], "relaxed_in": "r²SCAN+U (U = 1 eV on Cr)", "starting_structure": "a guess, made by putting other elements into another crystal's structure, and relaxing or resizing it with learned potentials"}, "values": {"refractive_index_at_long_wavelengths": 1.84, "electronic_permittivity": 3.4, "refractive_index_at_589_nm": 1.87, "refractive_index_at_589_nm_by_polarisation": {"along a": 1.82, "along b": 1.89, "along c": 1.9}, "birefringence_at_long_wavelengths": 0.073, "birefringence_at_589_nm": 0.079, "abbe_number": 47, "onset_of_direct_absorption_at_1_per_μm_eV": 5.48, "onset_above_band_gap_eV": 0.26, "onset_of_direct_absorption_at_10_per_μm_eV": 6.13, "direct_absorption_at_589_nm_per_μm": 0, "efficiency_of_an_ideal_solar_cell_0.5_μm_thick_by_direct_absorption_percent": 0.0}, "ground_state": {"method": "r²SCAN+U", "program": "dft", "energy_above_hull_meV_per_atom": 0, "magnetic_order": "antiferromagnetic"}, "notes_on_the_results": {"notes": ["Every transition is moved up by 1.55 eV, which makes the least direct gap 5.21 eV, as in HSE06. That is also its band gap.", "The transition across r²SCAN+U's least direct gap, at the zone-boundary point k = (0, 0.5, 0.5), is forbidden or nearly so: its Kane energy 2|p|²/m is under 0.01 eV. The first transition at that point whose mean Kane energy is 1 eV or more lies 1.94 eV higher.", "Some polarisation reaches 1 per μm at 5.40 eV, and at 5.73 eV all of them do, a spread of 0.34 eV. By axis, it is first reached at 5.73 eV along a, 5.40 eV along b and 5.47 eV along c. In between, the strongest absorption falls back to 0.61 per μm, at 5.66 eV.", "Up to 12 eV, the mean ε₂, smoothed, has peaks of 4.5 at 7.1 eV and 4.1 at 8.8 eV."]}, "run_times": {"this_property": ["HSE06 single point with band energies (28 atoms, 30 k-points, bands at 8 k-points, spin-polarised): 93 s on 16 vCPUs (AMD EPYC).", "r²SCAN+U single point with independent-particle optics, 2 runs (28 atoms, 180 k-points, spin-polarised): 63 s (1 k-point for the optics, 62 empty bands) and 50 min (85 empty bands) on 16 vCPUs.", "Together these used 14 vCPU-hours."]}}